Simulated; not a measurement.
{"formula": "C5H16N2O11S2U", "space_group": "P-1", "property": "band gap", "method": {"name": "HSE06, without phonons or spin–orbit coupling, but for the values that name the coupling", "program": "dft", "known_error": ""}, "notes": ["The change that spin–orbit coupling makes to the gap is from HSE06 made self-consistent with it.", "HSE06's band edges weren't searched for again with the coupling, so its gap with that may really be narrower.", "Coordinates of k are in the reciprocal axes of the conventional cell."], "caution": "The crystal's structure or ground state is in some doubt; see the notes after the results.", "structure": {"cell": {"a": 7.887, "b": 8.026, "c": 10.936, "alpha": 72.7, "beta": 82.4, "gamma": 78.57}, "sites": [["N", "2i", 0.0595, 0.2639, 0.2487], ["N", "2i", 0.4155, 0.2767, 0.2771], ["H", "2i", 0.0025, 0.6564, 0.6945], ["H", "2i", 0.0136, 0.7457, 0.2045], ["H", "2i", 0.0054, 0.8803, 0.8654], ["H", "2i", 0.019, 0.3252, 0.6442], ["H", "2i", 0.0842, 0.4827, 0.0876], ["H", "2i", 0.0884, 0.0443, 0.4113], ["H", "2i", 0.1468, 0.8778, 0.7226], ["H", "2i", 0.1589, 0.687, 0.8567], ["H", "2i", 0.2239, 0.2808, 0.0803], ["H", "2i", 0.2309, 0.0233, 0.2746], ["H", "2i", 0.2449, 0.2692, 0.441], ["H", "2i", 0.2548, 0.5234, 0.245], ["H", "2i", 0.3871, 0.0674, 0.4446], ["H", "2i", 0.3927, 0.4909, 0.1098], ["H", "2i", 0.486, 0.1961, 0.2233], ["H", "2i", 0.5068, 0.3175, 0.3165], ["U", "2i", 0.3789, 0.2516, 0.7505], ["C", "2i", 0.0727, 0.8006, 0.803], ["C", "2i", 0.1693, 0.3672, 0.1414], ["C", "2i", 0.1721, 0.1122, 0.3329], ["C", "2i", 0.3051, 0.1784, 0.3847], ["C", "2i", 0.3087, 0.4289, 0.1907], ["O", "2i", 0.0608, 0.3217, 0.726], ["O", "2i", 0.0749, 0.6865, 0.4925], ["O", "2i", 0.1381, 0.8258, 0.0765], ["O", "2i", 0.2466, 0.0815, 0.9363], ["O", "2i", 0.3176, 0.4504, 0.5515], ["O", "2i", 0.328, 0.7461, 0.5647], ["O", "2i", 0.3436, 0.6848, 0.3581], ["O", "2i", 0.3538, 0.4319, 0.8193], ["O", "2i", 0.3972, 0.9083, 0.1206], ["O", "2i", 0.3956, 0.0747, 0.6798], ["O", "2i", 0.4033, 0.7853, 0.9417], ["S", "2i", 0.2655, 0.6462, 0.4933], ["S", "2i", 0.2964, 0.8942, 0.0177]], "relaxed_in": "r²SCAN+rVV10", "starting_structure": "a measured one from the Crystallography Open Database"}, "values": {"band_gap_eV": 4.14, "gap_type": "direct", "valence_top_at": "zone-boundary point k = (0, 0.5, 0)", "conduction_bottom_at": "zone-boundary point k = (0, 0.5, 0)", "least_direct_gap_eV": 4.14, "band_gap_with_spin_orbit_eV": 3.92, "gap_type_with_spin_orbit": "indirect, but nearly direct", "least_direct_gap_with_spin_orbit_eV": 3.95}, "ground_state": {"method": "r²SCAN+rVV10", "program": "dft", "energy_above_hull_meV_per_atom": 111, "band_gap_eV": 2.44, "band_gap_with_spin_orbit_eV": 2.23, "magnetic_order": "none"}, "notes_on_the_results": {"notes": ["The conduction bands are as low at Γ, to within 0.01 eV.", "A uranyl group also absorbs light from about 2.5 eV (Skrodzki et al., 2018, Sci. Rep. 8, 11629), by an excitation within the group, which a band gap leaves out.", "The remaining notes are on the crystal's structure and ground state.", "The ground state's band edges weren't searched for again with spin–orbit coupling, so its gap with that may be too wide."]}, "run_times": {"this_property": ["HSE06 single point with band energies, 2 runs (74 atoms): 2.7 min (8 k-points, bands at 1 k-point) and 7.1 min (18 k-points, bands at 6 k-points) on 32 vCPUs (AMD EPYC).", "HSE06+SOC single point with band energies (74 atoms, 8 k-points, bands at 1 k-point): 12 min on 32 vCPUs (AMD EPYC).", "Together these used 12 vCPU-hours."]}}